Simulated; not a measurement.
{"formula": "Cu4O3", "space_group": "I4_1/amd", "property": "a calculation that gave no result", "of": {"calculation": "a slab", "settings": {"faces": 3, "most_electrons": 3000, "hybrid_electrons": 1200, "states": true, "thickness": 12, "hybrid": true}, "face": "(1 0 1)", "cut": "2 of 2"}, "method": {"name": "a slab, for the crystal as relaxed in r²SCAN", "program": "dft"}, "notes": ["The remaining notes are on the crystal's structure and ground state.", "r²SCAN binds monovalent Cu in oxides too weakly against divalent Cu and the metal, by about 0.1 eV for each Cu atom in our test against measurement. So it makes Cu₂O unstable against CuO and Cu, though the real one is stable.", "r²SCAN can choose the wrong magnetic order, or give one to a crystal that really has none."], "caution": "The crystal's structure or ground state is in some doubt; see the notes after the results.", "structure": {"origin_choice": 2, "cell": {"a": 5.799, "c": 9.845}, "sites": [["Cu", "8c", 0, 0, 0], ["Cu", "8d", 0, 0, 0.5], ["O", "4a", 0, 0.75, 0.125], ["O", "8e", 0, 0.25, 0.1366]], "relaxed_in": "r²SCAN", "starting_structure": "a measured one from the Crystallography Open Database"}, "ground_state": {"method": "r²SCAN", "program": "dft", "energy_above_hull_meV_per_atom": 13, "magnetic_order": "antiferromagnetic"}, "notes_on_the_results": {"notes": ["The slab of (1 0 1) gave no values. A run needed more time or memory than it was given.", "The remaining notes are on the crystal's structure and ground state.", "In its magnetic order, a distortion strains the crystal by up to 0.4% and shifts atoms by up to 0.02 Å, which is averaged out in the structure that is given.", "Without a U, the gap in r²SCAN of a compound with moments on an open d shell can be several times too narrow."]}, "run_times": {"this_calculation": ["The learned potential PET-OMat, first guess at the structure, which DFT may not use (28 atoms): 13 s on 4 vCPUs (Intel Xeon).", "The learned potential PET-OMat, screening and relaxations of candidate slabs, 4 runs: from 73 s (at most 96 atoms, 1 face) to 5.7 min (at most 96 atoms, 5 faces) on 16 vCPUs, summing to 13 min.", "r²SCAN single point, 8 runs (spin-polarised): from 7.1 min (28 atoms, 702 k-points) to 4.8 h (140 atoms, 54 k-points, cell with vacuum) on 32 vCPUs, summing to 14 h.", "r²SCAN single point, 11 runs (spin-polarised): from 52 s (28 atoms, 108 k-points) to 31 min (84 atoms, 20 k-points, cell with vacuum) on 16 vCPUs, summing to 1.9 h.", "r²SCAN relaxation in a fixed cell, 7 runs (spin-polarised, cell with vacuum): from 12 min (56 atoms, 12 k-points, 7 steps) to 4.6 h (112 atoms, 6 k-points, 13 steps) on 16 vCPUs, summing to 10 h.", "r²SCAN relaxation in a fixed cell, 2 runs (spin-polarised, cell with vacuum): 3.8 h (168 atoms, 6 k-points, 8 steps) and 5.3 h (140 atoms, 24 k-points, 4 steps) on 32 vCPUs (AMD EPYC).", "HSE06 single point with band energies (28 atoms, 32 k-points, bands at 1 k-point, spin-polarised): 6.2 min on 32 vCPUs (AMD EPYC).", "r²SCAN single point with band energies (28 atoms, 32 k-points, bands at 1 k-point, spin-polarised): 61 s on 4 vCPUs (AMD EPYC).", "r²SCAN single point with band energies, 3 runs (spin-polarised): from 32 s (28 atoms, 64 k-points, bands at 1 k-point) to 38 min (84 atoms, 20 k-points, bands at 16 k-points, cell with vacuum) on 16 vCPUs, summing to 66 min.", "r²SCAN single point with band energies (168 atoms, 9 k-points, bands at 12 k-points, spin-polarised, cell with vacuum): 76 min on 32 vCPUs (AMD EPYC).", "HSE06 single point, out of memory (84 atoms, 8 k-points, spin-polarised, cell with vacuum): 43 s on 32 vCPUs (AMD EPYC).", "r²SCAN relaxation in a fixed cell, with its SCF unconverged, 2 runs (84 atoms, 12 k-points, spin-polarised, cell with vacuum, 9 steps): 2.6 to 3.8 h each on 16 vCPUs (AMD EPYC).", "r²SCAN relaxation in a fixed cell, out of memory (84 atoms, 12 k-points, spin-polarised, cell with vacuum): 5 s on 32 vCPUs (AMD EPYC).", "HSE06 single point, unfinished, 2 runs (56 atoms, 6 k-points, spin-polarised, cell with vacuum): 18 h each on 16 vCPUs (AMD EPYC).", "Together these used 1688 vCPU-hours."]}}